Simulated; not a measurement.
{"film": "Rh", "face": "Rh(211)", "precursor": "Rh(EtCp)(cod)", "co_reactants": ["H2O"], "abbreviations": {"EtCpH": "1-ethylcyclopentadiene, C7H10", "EtCp": "ethylcyclopentadienyl, C7H9", "cod": "1,5-cyclooctadiene, C8H12"}, "about": "A calculated cycle of thermal atomic layer deposition (ALD), in growth on one face of the film itself, so it says nothing of nucleation on another material. Its values are calculated, and use a measurement only where they say so. The precursor and the process may never have been tried, and volatility wasn't calculated. * marks an adsorbed species, (g) a gas and (s) a solid. Formulas show which atoms are joined, and no multiple bonds.", "caveat": "In rev-vdW-DF2's tests of this slab with Cl, CO and an adatom, a finer k-mesh than the energies' moved an energy of adsorption by up to 0.02 eV (1.3%), a wider cell (where the site was the same) by 0.006 eV (0.4%), and more held layers by 0.03 eV (1.7%), where the percentages are of those energies' mean size. The clean slab has no moment in rev-vdW-DF2, but r²SCAN+rVV10 has a magnetic state that is 2 meV an atom lower, which isn't used.", "series": ["Thermal ALD on Rh(211) with H2O, in which the metal's precursor changes", "Thermal ALD on Rh(211) from Rh(EtCp)(cod), in which the co-reactant changes", "Thermal ALD from Rh(EtCp)(cod) and H2O, in which the film or its face changes"], "conditions": "Rh(EtCp)(cod) at 10 Pa for 2 s, then H2O at 100 Pa for 10 s, each followed by 5 s in vacuum.", "method": {"slab": "The slab was cut from the crystal at rev-vdW-DF2's lattice (a = 3.811 Å), and is 8.4 Å thick, with its lowest 50% of atoms held. It has (111) terraces three atoms wide, between (100) steps.", "dft": "Plane-wave PAW DFT in our DFT code. Each adsorbed fragment and each step was calculated alone on a slab about 11 to 14 Å wide. Learned potentials proposed poses and paths, and rev-vdW-DF2 gave the structures and the adsorbates' harmonic vibrations. r²SCAN+rVV10, optB88-vdW and RPBE are single points on those. optB88-vdW is close kin to rev-vdW-DF2, so their agreement shows little. RPBE has no dispersion, and can leave a molecule unbound on those structures, which acts as a false barrier to its landing, so its kinetics means little for bulky precursors.", "network": "The steps were listed by rule: the loss of each ligand, the scissions of small fragments, chosen transfers of H and of ligands, and the ways to volatile products. A step outside that list may be faster. A metal complex or silane that any of our cycles doses is taken only in the pose in which it lands, even where a step makes it on the face. Some have a form that is lower by 0.2 to about 2 eV, so such a step can be far too slow. A larger ligand breaks down only by the one or two routes that a rough search with the learned potential PET-MAD found easiest, and takes H in one order. That choice matters: for one Ru precursor, adding other cycles' carbon fragments cut the growth 7 to 600 times, and the precursor's own deposition thousands of times.", "rates": "Harmonic transition-state theory, on the adsorbates' own modes less a saddle's lowest, with those under 50 cm⁻¹ raised to that, and ideal gases with their full entropy. There's no tunnelling, and equivalent paths count once. Diffusion and a molecule's landing in its adsorbed state are assumed to have no barrier. An atom joins or leaves a solid, with no barrier, as a bare adatom. On a flat face a lone one usually lies well above the solid, so the last ligand may leave more easily at a real step or island. A metal atom can also do so with one of the face's O, as at a kink, and in a further run with one halogen. Either can give etching, which may or may not be real. Where DFT's layers of a compound film's own elements, or of Al or Zn, gather into islands, atoms also pass straight between those and the solids, which can speed etching as well as growth, though a step's values are a lone adatom's. Other atoms first have to leave theirs.", "simulation": "Our own mean-field rate equations, with 15 sites a nm² and nothing fitted to measurements, ran from the clean face for up to 100 cycles. Residues can go on building up for thousands, so even a growth that isn't marked as still changing may later fall, or stop. By-products never return, one with a metal, Si or B but no C or H leaves no faster than its vapour pressure in that functional allows (where it isn't also a reactant, and the calculated solids and 100 Pa of O2 can make it up; RPBE's is often many powers of ten above the others', and can give false etching), and the face keeps its structure. In a cycle, residues stay on top and block the face, and a solid that their chemical potentials favour is only noted. The precursor was also run by itself, on the steps that all its cycles on this face share, and once more with its metal's carbides, nitrides, oxides and phosphides free to grow and one atomic layer of the film within reach. Any carbon of its own can also become graphite, with no barrier, in a third such run, and in no other. In those three its own O, and its N except on a nitride, are crowded as its other fragments are. No other solid has a surface of its own, so the model can miss the growth of an oxide that ends a real window. The cycles ended sooner only where they repeated exactly, or were very slow to integrate. Any others are marked as still changing if their deposit varied by over 5% plus 0.005 atoms a nm² in the last 30, unless they swing. A swing's mean can depend on the time steps. Bare foreign adatoms that are under 1e-20 a site name no solid, unless the face also holds islands of them, or bare carbon chains.", "crowding": "A fragment's binding weakens as in DFT's layers of it, or of one with the same two or more atoms other than H, and steeply beyond the densest, which a small cell can make too sharp for a large ligand. Any other, and NH3, is raised by the layer's spreading pressure times its van der Waals footprint, and if it's volatile by at most its binding. Any attraction in DFT's layers is left out, unless single atoms gather into islands. A gas with a calculated vapour pressure counts as volatile above 1e-4 Pa, a sharp switch that can itself start or stop the growth. Only this cycle's own layers lend their curves, so another cycle on this face may crowd the same fragment differently. A molecule that may lie on top of the layer takes almost no room, so one that evaporates slowly can pile up past a layer. A metal complex's saddle is raised as its reactants are, and any other by the mean of its two sides. There are no hydrogen bonds between unlike species, so NH3 and H2O are hindered too much. In 5678 of our rev-vdW-DF2 calculations of a fragment or a saddle in a layer of another, made after this rule was chosen, the mean rise was 0.52 eV, and 0.80 eV by this rule, whose mean error was 0.50 eV (77% of the rises' mean size). 40% of those layers were of O, CO, Cl or F, and 75% on pure metals. A full layer can jam, since a step's products need their whole size in it, which can give a false lack of growth. Growth can be very sensitive to those sizes: making one residue 7% smaller cut one cycle's a hundredfold, and giving fragments that differ only in H their own sizes, in place of one, moved some onsets by over 200 K, in several functionals alike. The model also assumes that H crowds only H, that bare metal atoms crowd only each other, that a co-reactant's own O, N, halogen, Si, B, Al or Zn species crowd only each other (but for O beside a halide or oxide precursor), and that all the rest crowd each other. In DFT's layers those groups do crowd each other. The assumption stands in for a real layer's defects and for reactions on top of it, so the groups' amounts can add up to more than a real face holds. One further run has a single group. Where a layer was calculated in two cells, and its lone fragment binds more strongly in the wider one than in the narrower, that gain is left out, as is any smaller repulsion."}, "checks_against_measurements": ["This model missed our pass mark against published processes (70% of each outcome right, and temperatures within 50 K, better than guessing their median and 75% in order). So did an earlier version, whose cases guided its changes. It ran at its own doses, on flat faces, and is fitted to no case, but wasn't built blind to any. Growth counted, self-limited or not, at any temperature that the paper tried, unless one foreign solid stayed favoured. The figures are rev-vdW-DF2's. Its new cases are too few for a pass. Of 6 processes that grew the metal, it grew it in 3, but all of those are just old cases with one more dose. In 6 that grew an oxide or a nitride, it grew no metal, but nothing else either. For 7 precursors, its temperatures of decomposition were a mean 219 K from the published ones (42% of the absolute temperature; +162 K with its sign), or 120 K (23%; +40 K) if their carbon can become graphite, against 85 K for guessing their median. Many of the published ones are only upper bounds, and one is disputed. On the old cases, which are no test of the changes, it grew the metal in 19 of the 24 that did (RPBE in 4, and rev-vdW-DF2 in 2 if every adsorbate crowds every other), and wrongly in 3 of the 11 that didn't. It was off by 78 K (16%; +58 K) in 18 lowest reported temperatures of growth, against 47 K for guessing, and by 267 K (50%; +255 K) in 8 of decomposition, or 126 K (24%; +37 K) with graphite, against 86 K. Temperatures outside 50 to 650 °C count as those ends, and without graphite 9 of the 15 precursors didn't decompose below 650 °C. Most of the processes that grew the metal burn the ligands of Ru, Rh or Ir, and none confirms the model's growth from a chloride, or of a silicide or an aluminide.", "Against the tabulated enthalpies of 26 whole reactions of 12 precursors (halides, carbonyls and RuO₄), for each molecule of precursor, the mean absolute error was 1.57 eV (47% of the mean size) in rev-vdW-DF2, 1.59 (47%) in r²SCAN+rVV10, 1.94 (57%) in optB88-vdW and 1.76 (52%) in RPBE. Every one was too far uphill in every method, so the methods' spread doesn't show this error. VASP repeated three of them in all but RPBE, and was a further 0.05 to 0.36 eV uphill (2% to 13% of the error). In rev-vdW-DF2, 93 differences between them of over 0.3 eV (5.1 on average) were 15% off, and 95% had the right sign. So rev-vdW-DF2 missed our pass mark (0.5 eV and 15%). For 3 that burn two precursors' ligands, the mean absolute error was 5.53 eV (8.9% of the mean size) in rev-vdW-DF2, 4.46 (7.1%) in r²SCAN+rVV10, 5.67 (9.1%) in optB88-vdW and 4.88 (7.8%) in RPBE. So rev-vdW-DF2 missed our pass mark (the same).", "Against 15 barriers of small molecules on Ru, Rh, Ir and NiAl, derived from measurements (three are those of functionals that match molecular beams, one of them RPBE), the mean absolute error was 0.41 eV (46% of the mean size) in rev-vdW-DF2, 0.50 (55%) in r²SCAN+rVV10, 0.35 (39%) in optB88-vdW and 0.16 (18%) in RPBE. On average rev-vdW-DF2 put the 7 from the gas 0.56 eV (77%) too low, the 5 splittings on the surface 0.29 eV (31%) too low and the 3 recombinations 0.28 eV (22%) too high. In rev-vdW-DF2, 29 differences between them of over 0.2 eV (0.87 on average) were 58% off, and 86% had the right sign. So rev-vdW-DF2 missed our pass mark (0.2 eV and 25%, with differences under 50% off and 85% right in sign). RPBE met it. Trends between faces are barely tested. No measured case had a halogen, a precursor or a large ligand, or was on Mo or a silicide.", "Against 9 binding energies of H, O and small molecules on Ru, Rh and Ir, derived from measurements, the mean absolute error was 0.33 eV (29% of the mean size) in rev-vdW-DF2, 0.49 (43%) in r²SCAN+rVV10, 0.33 (29%) in optB88-vdW and 0.29 (25%) in RPBE. In rev-vdW-DF2, all of them were too strong. RPBE's error is mostly that of NH₃ and two alkanes, which it binds too weakly or not at all. In rev-vdW-DF2, 7 differences between them of over 0.2 eV (0.61 on average) were 25% off, and 100% had the right sign. So rev-vdW-DF2 missed our pass mark (0.2 eV and 25%, with differences under 50% off and 85% right in sign). Trends between faces are barely tested. No measured case had a halogen, a precursor or a large ligand, or was on Mo or a compound."], "this_network": {"fragments": 104, "steps": {"with a saddle": 139, "with no saddle on their lowest proposed path": 1}, "layers": 12}, "how_steps_are_given": "Each functional's list is the reaction energy and the barrier (electronic, in eV), and log10 of the rate constant per second at 200, 300 and 400 °C. All are for the bare face, and count from reactants that lie apart, so crowding changes them. A rate is the constant times each reactant's coverage, and a landing's is for one site at its dose's pressure. The bonds and the prefactor are rev-vdW-DF2's, and the prefactor goes with the electronic barrier at 300 °C. The lists of fastest steps rank only scissions, chosen transfers and desorption, and not additions or most other reverse steps, which may be faster.", "cycle": {"simulation": "rev-vdW-DF2's at 325 °C", "outcome": "self-limited growth", "its last cycle's balance for each Rh atom, to two figures, without traces but with side reactions, which an endless supply of gas can make huge": "Rh(EtCp)(cod)(g) + 29 H2O(g) → Rh(s) + 14 CO2(g) + CO(g) + 39 H2(g)", "route": "One closed route along that cycle's net flows, for one unit of Rh. Others run beside it, so its net reaction needn't be the balance.", "net": {"reaction": "Rh(EtCp)(cod)(g) + 30 H2O(g) → Rh(s) + 15 CO2(g) + 81/2 H2(g)", "electronic energy, and free energy at 200, 300 and 400 °C with each gas at 1 bar, in eV": {"rev-vdW-DF2": [14.74, -5.23, -7.89, -10.66], "r²SCAN+rVV10": [18.01, -1.96, -4.62, -7.39], "optB88-vdW": [13.09, -6.88, -9.54, -12.31], "RPBE": [12.93, -7.04, -9.7, -12.47]}, "agreement": "The functionals agree on the sign at 300 °C, where they differ by up to 5.08 eV, or 64% of its mean size.", "by_other_methods": {"about": "Enthalpy at 298 K, partly from measurement. The gases and the solid's free atoms are in each method, in Gaussians, with rev-vdW-DF2's vibrations. The atoms condense by their elements' measured enthalpies of sublimation (CRC Handbook, 2000), and a compound forms from its elements in rev-vdW-DF2. It has no spin–orbit coupling, whose lowering of a heavy atom would put deposition further downhill. No rate or simulation uses it. Against the tabulated enthalpies of 12 reductions of gaseous halides and oxides by H₂, the mean absolute error was 0.46 eV (20% of the mean size) in ωB97M-V, 0.55 (23%) in ωB97M(2) and 0.35 (15%) in CCSD(T). So ωB97M-V missed our pass mark (0.5 eV and 15%). On the 26 reactions by which the slabs' methods were checked, the mean absolute error was 0.72 eV (21% of the mean size) in ωB97M-V, 0.85 (25%) in ωB97M(2) and 0.32 (9.4%) in CCSD(T). On the 3 that burn ligands, the mean absolute error was 1.68 eV (2.7% of the mean size) in ωB97M-V, 1.68 (2.7%) in ωB97M(2) and 0.32 (2.1%) in CCSD(T) (on the 1 that gave a value). No scored case had Rh or Ir.", "enthalpy_at_25_°C_eV": {"CCSD(T)": 13.48, "ωB97M-V": 13.05, "ωB97M(2)": 12.61}}}, "doses": [{"dose": "Rh(EtCp)(cod)", "sum": "Rh(EtCp)(cod)(g) → Rh(s) + 2 CCHCHCC* + CCHC* + 8 H2(g) + C2*", "steps": [{"step": "Rh(EtCp)(cod)(g) → Rh(EtCp)(cod)*", "rev-vdW-DF2": [-3.24, 0.0, 3.7, 3.6, 3.6], "r²SCAN+rVV10": [-3.89, 0.0, 3.7, 3.6, 3.6], "optB88-vdW": [-3.16, 0.0, 3.7, 3.6, 3.6], "RPBE": [0.31, 0.31, -4.7, -4.2, -3.9]}, {"step": "Rh(EtCp)(cod)* → Rh(cyclo[CH2CH2CHCHCH2CHCHCH])(EtCp)* + H*", "rev-vdW-DF2": [-1.03, 0.49, 9.1, 9.8, 10.3], "r²SCAN+rVV10": [-1.14, 0.53, 8.7, 9.5, 10.1], "optB88-vdW": [-1.02, 0.55, 8.5, 9.3, 9.9], "RPBE": [-0.86, 0.51, 8.9, 9.7, 10.2], "bonds_at_the_saddle": "C–H 1.53 Å", "log10_prefactor": 14.1}, {"step": "Rh(cyclo[CH2CH2CHCHCH2CHCHCH])(EtCp)* → Rh(EtCp)* + cyclo[CH2CH2CHCHCH2CHCHCH]*", "rev-vdW-DF2": [-0.98, 0.83, 4.5, 6.0, 7.1], "r²SCAN+rVV10": [-1.05, 0.85, 4.3, 5.9, 7.0], "optB88-vdW": [-1.0, 0.76, 5.2, 6.7, 7.7], "RPBE": [-1.53, 0.68, 6.0, 7.3, 8.2], "bonds_at_the_saddle": "Rh–C 3.12 Å", "log10_prefactor": 13.3}, {"step": "cyclo[CH2CH2CHCHCH2CHCHCH]* → cyclo[CCH2CH2CHCHCH2CHCH]* + H*", "rev-vdW-DF2": [-0.28, 0.34, 10.6, 11.0, 11.3], "r²SCAN+rVV10": [-0.32, 0.34, 10.6, 11.0, 11.3], "optB88-vdW": [-0.14, 0.5, 8.9, 9.6, 10.1], "RPBE": [-0.19, 0.47, 9.3, 9.9, 10.3], "bonds_at_the_saddle": "C–H 1.56 Å", "log10_prefactor": 14.0}, {"step": "cyclo[CCH2CH2CHCHCH2CHCH]* → cyclo[CCCH2CH2CHCHCH2CH]* + H*", "rev-vdW-DF2": [-0.18, 0.6, 8.4, 9.3, 9.9], "r²SCAN+rVV10": [-0.33, 0.52, 9.2, 10.0, 10.5], "optB88-vdW": [-0.11, 0.72, 7.1, 8.2, 9.0], "RPBE": [0.06, 0.88, 5.5, 6.9, 7.9], "bonds_at_the_saddle": "C–H 1.49 Å", "log10_prefactor": 14.6}, {"step": "cyclo[CCCH2CH2CHCHCH2CH]* → cyclo[CCCH2CH2CCHCH2CH]* + H*", "rev-vdW-DF2": [0.33, 0.77, 6.7, 7.9, 8.7], "r²SCAN+rVV10": [0.29, 0.78, 6.7, 7.8, 8.7], "optB88-vdW": [0.39, 0.84, 6.0, 7.3, 8.2], "RPBE": [0.49, 0.94, 4.9, 6.4, 7.5], "bonds_at_the_saddle": "C–H 1.72 Å", "log10_prefactor": 14.7}, {"step": "Rh(EtCp)* → Rh(cyclo[C(CHCH3)CHCHCHCH])* + H*", "rev-vdW-DF2": [-0.35, 0.57, 8.2, 9.1, 9.7], "r²SCAN+rVV10": [-0.44, 0.57, 8.2, 9.0, 9.6], "optB88-vdW": [-0.27, 0.65, 7.4, 8.3, 9.1], "RPBE": [-0.13, 0.58, 8.1, 8.9, 9.6], "bonds_at_the_saddle": "C–H 1.43 Å", "log10_prefactor": 14.0}, {"step": "cyclo[CCCH2CH2CCHCH2CH]* → cyclo[CCCH2CH2CCCH2CH]* + H*", "rev-vdW-DF2": [-0.66, 0.28, 11.2, 11.5, 11.7], "r²SCAN+rVV10": [-0.75, 0.28, 11.2, 11.5, 11.7], "optB88-vdW": [-0.57, 0.39, 10.0, 10.5, 10.9], "RPBE": [-0.41, 0.56, 8.2, 9.1, 9.6], "bonds_at_the_saddle": "C–H 1.57 Å", "log10_prefactor": 14.0}, {"step": "Rh(cyclo[C(CHCH3)CHCHCHCH])* → Rh* + cyclo[C(CHCH3)CHCHCHCH]*", "rev-vdW-DF2": [0.1, 0.47, 8.1, 9.0, 9.6], "r²SCAN+rVV10": [0.11, 0.48, 8.1, 8.9, 9.5], "optB88-vdW": [0.07, 0.46, 8.3, 9.1, 9.7], "RPBE": [0.23, 0.53, 7.5, 8.5, 9.1], "bonds_at_the_saddle": "Rh–C 2.89 Å", "log10_prefactor": 13.2}, {"step": "cyclo[CCCH2CH2CCCH2CH]* → cyclo[CCCH2CHCCCHCH2]* + H*", "rev-vdW-DF2": [-0.08, 0.67, 7.1, 8.2, 8.9], "r²SCAN+rVV10": [-0.11, 0.69, 7.0, 8.0, 8.8], "optB88-vdW": [-0.02, 0.76, 6.1, 7.3, 8.2], "RPBE": [0.06, 0.82, 5.5, 6.8, 7.8], "bonds_at_the_saddle": "C–H 1.58 Å", "log10_prefactor": 14.1}, {"step": "cyclo[CCCH2CHCCCHCH2]* → CCHCH2CCCH2CHC*", "rev-vdW-DF2": [-0.37, 0.92, 4.0, 5.6, 6.8], "r²SCAN+rVV10": [-0.47, 0.91, 4.1, 5.7, 6.9], "optB88-vdW": [-0.29, 0.95, 3.6, 5.4, 6.6], "RPBE": [-0.28, 0.92, 3.9, 5.6, 6.8], "bonds_at_the_saddle": "C–C 1.94 Å", "log10_prefactor": 13.7}, {"step": "cyclo[C(CHCH3)CHCHCHCH]* → cyclo[C(CHCH2)CHCHCHCH]* + H*", "rev-vdW-DF2": [-0.35, 0.35, 9.9, 10.3, 10.7], "r²SCAN+rVV10": [-0.42, 0.31, 10.3, 10.7, 11.0], "optB88-vdW": [-0.28, 0.47, 8.6, 9.3, 9.8], "RPBE": [-0.34, 0.44, 9.0, 9.6, 10.0], "bonds_at_the_saddle": "C–H 1.37 Å", "log10_prefactor": 13.4}, {"step": "cyclo[C(CHCH2)CHCHCHCH]* → cyclo[C(CHCH)CHCHCHCH]* + H*", "rev-vdW-DF2": [0.24, 0.75, 6.3, 7.5, 8.3], "r²SCAN+rVV10": [0.16, 0.74, 6.3, 7.5, 8.3], "optB88-vdW": [0.36, 0.85, 5.2, 6.5, 7.5], "RPBE": [0.54, 0.96, 4.0, 5.5, 6.6], "bonds_at_the_saddle": "C–H 1.64 Å", "log10_prefactor": 14.0}, {"step": "CCHCH2CCCH2CHC* → CCHCH2CCCHCHC* + H*", "rev-vdW-DF2": [-0.51, 0.56, 8.4, 9.3, 9.9], "r²SCAN+rVV10": [-0.62, 0.53, 8.8, 9.6, 10.1], "optB88-vdW": [-0.47, 0.63, 7.6, 8.6, 9.3], "RPBE": [-0.52, 0.56, 8.4, 9.3, 9.9], "bonds_at_the_saddle": "C–H 1.52 Å", "log10_prefactor": 14.2}, {"step": "cyclo[C(CHCH)CHCHCHCH]* → cyclo[C(CHCH)CCHCHCH]* + H*", "rev-vdW-DF2": [-0.11, 0.56, 9.0, 9.8, 10.3], "r²SCAN+rVV10": [-0.25, 0.49, 9.7, 10.4, 10.8], "optB88-vdW": [0.03, 0.7, 7.4, 8.5, 9.2], "RPBE": [0.29, 0.95, 4.8, 6.3, 7.4], "bonds_at_the_saddle": "C–H 1.58 Å", "log10_prefactor": 14.7}, {"step": "CCHCH2CCCHCHC* → CCH2CHC* + CCHCHC*", "rev-vdW-DF2": [-0.07, 1.6, -3.7, -0.7, 1.4], "r²SCAN+rVV10": [-0.24, 1.55, -3.2, -0.3, 1.7], "optB88-vdW": [0.0, 1.69, -4.6, -1.5, 0.7], "RPBE": [-0.09, 1.65, -4.2, -1.1, 1.0], "bonds_at_the_saddle": "C–C 1.97 Å", "log10_prefactor": 13.4}, {"step": "cyclo[C(CHCH)CCHCHCH]* → cyclo[C(CHC)CCHCHCH]* + H*", "rev-vdW-DF2": [-0.07, 0.6, 7.8, 8.8, 9.5], "r²SCAN+rVV10": [-0.16, 0.6, 7.9, 8.8, 9.5], "optB88-vdW": [-0.02, 0.67, 7.1, 8.2, 8.9], "RPBE": [-0.14, 0.54, 8.5, 9.3, 9.9], "bonds_at_the_saddle": "C–H 1.60 Å", "log10_prefactor": 14.0}, {"step": "cyclo[C(CHC)CCHCHCH]* → cyclo[C(CHC)CCCHCH]* + H*", "rev-vdW-DF2": [0.11, 0.68, 7.3, 8.3, 9.1], "r²SCAN+rVV10": [0.11, 0.73, 6.8, 7.9, 8.7], "optB88-vdW": [0.16, 0.75, 6.5, 7.7, 8.5], "RPBE": [0.15, 0.73, 6.7, 7.9, 8.7], "bonds_at_the_saddle": "C–H 1.57 Å", "log10_prefactor": 14.3}, {"step": "cyclo[C(CHC)CCCHCH]* → CCHCHC(C)CHC*", "rev-vdW-DF2": [-0.38, 0.5, 8.5, 9.3, 9.9], "r²SCAN+rVV10": [-0.46, 0.55, 8.0, 8.9, 9.5], "optB88-vdW": [-0.39, 0.56, 7.9, 8.8, 9.5], "RPBE": [-0.37, 0.55, 8.0, 8.9, 9.5], "bonds_at_the_saddle": "C–C 1.86 Å", "log10_prefactor": 13.7}, {"step": "CCHCHC(C)CHC* → CCHCHCC* + CHC*", "rev-vdW-DF2": [-0.45, 1.13, 2.1, 4.1, 5.5], "r²SCAN+rVV10": [-0.55, 1.18, 1.5, 3.6, 5.1], "optB88-vdW": [-0.35, 1.21, 1.1, 3.3, 4.8], "RPBE": [-0.42, 1.2, 1.3, 3.4, 4.9], "bonds_at_the_saddle": "C–C 2.04 Å", "log10_prefactor": 14.0}, {"step": "CCH2CHC* → CCHCHC* + H*", "rev-vdW-DF2": [-0.33, 0.63, 8.0, 8.9, 9.6], "r²SCAN+rVV10": [-0.41, 0.62, 8.1, 9.0, 9.6], "optB88-vdW": [-0.25, 0.74, 6.9, 8.0, 8.7], "RPBE": [-0.19, 0.75, 6.7, 7.8, 8.6], "bonds_at_the_saddle": "C–H 1.41 Å", "log10_prefactor": 14.4}, {"step": "CCHCHC* → CCHCC* + H*", "rev-vdW-DF2": [0.57, 1.16, 3.1, 5.0, 6.3], "r²SCAN+rVV10": [0.58, 1.22, 2.5, 4.5, 5.9], "optB88-vdW": [0.7, 1.3, 1.6, 3.7, 5.2], "RPBE": [0.71, 1.31, 1.5, 3.6, 5.2], "bonds_at_the_saddle": "C–H 1.64 Å", "log10_prefactor": 15.2}, {"step": "CCHCC* → CCHC* + C*", "rev-vdW-DF2": [-0.58, 0.91, 3.8, 5.4, 6.6], "r²SCAN+rVV10": [-0.74, 0.92, 3.6, 5.3, 6.5], "optB88-vdW": [-0.57, 0.94, 3.4, 5.2, 6.4], "RPBE": [-0.64, 0.88, 4.0, 5.7, 6.8], "bonds_at_the_saddle": "C–C 1.96 Å", "log10_prefactor": 13.4}, {"step": "CCHCHC* + C* → CCHCHCC*", "rev-vdW-DF2": [0.3, 1.61, -3.7, -0.7, 1.4], "r²SCAN+rVV10": [0.46, 1.79, -5.6, -2.3, 0.0], "optB88-vdW": [0.18, 1.58, -3.4, -0.5, 1.6], "RPBE": [0.21, 1.61, -3.7, -0.7, 1.4], "bonds_at_the_saddle": "C–C 2.03 Å", "log10_prefactor": 13.4}, {"step": "CHC* → C2* + H*", "rev-vdW-DF2": [0.39, 1.05, 3.4, 5.1, 6.4], "r²SCAN+rVV10": [0.32, 1.05, 3.4, 5.2, 6.4], "optB88-vdW": [0.44, 1.11, 2.7, 4.6, 5.9], "RPBE": [0.48, 1.13, 2.5, 4.5, 5.8], "bonds_at_the_saddle": "C–H 1.56 Å", "log10_prefactor": 14.4}, {"step": "2 H* → H2*, with no saddle by assumption", "times": "8", "note": "Many starts of H2* fell apart as they relaxed on the learned potential PET-MAD, so the simulation lets it split and rejoin with no saddle, beside any path that has one. DFT didn't test that.", "reaction_energy_eV": {"rev-vdW-DF2": 0.54, "r²SCAN+rVV10": 0.6, "optB88-vdW": 0.52, "RPBE": 0.48}}, {"step": "H2* → H2(g)", "times": "8", "rev-vdW-DF2": [0.59, 0.59, 8.3, 9.3, 10.0], "r²SCAN+rVV10": [0.75, 0.75, 6.5, 7.8, 8.7], "optB88-vdW": [0.52, 0.52, 9.0, 9.8, 10.4], "RPBE": [0.38, 0.38, 10.5, 11.1, 11.5], "log10_prefactor": 14.4}, {"step": "Rh* → Rh(s)", "reaction_energy_eV": {"rev-vdW-DF2": -0.4, "r²SCAN+rVV10": -0.39, "optB88-vdW": -0.38, "RPBE": -0.34}}]}, {"dose": "H2O", "sum": "2 CCHCHCC* + CCHC* + 30 H2O(g) + C2* → 15 CO2(g) + 65/2 H2(g)", "steps": [{"step": "CCHCHCC* → CCHCHC* + C*", "times": "2", "rev-vdW-DF2": [-0.3, 1.31, -0.2, 2.2, 3.9], "r²SCAN+rVV10": [-0.46, 1.33, -0.4, 2.0, 3.7], "optB88-vdW": [-0.18, 1.4, -1.1, 1.4, 3.2], "RPBE": [-0.21, 1.4, -1.1, 1.4, 3.2], "bonds_at_the_saddle": "C–C 2.03 Å", "log10_prefactor": 13.7}, {"step": "CCHCHC* → CCHCC* + H*", "times": "2", "values": "as above"}, {"step": "CCHCC* → CCHC* + C*", "times": "2", "values": "as above"}, {"step": "CCHC* → CHC* + C*", "times": "3", "rev-vdW-DF2": [-0.89, 1.06, 2.3, 4.2, 5.6], "r²SCAN+rVV10": [-1.07, 1.0, 3.0, 4.8, 6.0], "optB88-vdW": [-0.8, 1.21, 0.8, 2.9, 4.5], "RPBE": [-0.83, 1.16, 1.3, 3.4, 4.9], "bonds_at_the_saddle": "C–C 1.80 Å", "log10_prefactor": 13.6}, {"step": "H2O(g) → H2O*", "times": "30", "rev-vdW-DF2": [-0.65, 0.0, 5.3, 5.2, 5.2], "r²SCAN+rVV10": [-0.8, 0.0, 5.3, 5.2, 5.2], "optB88-vdW": [-0.65, 0.0, 5.3, 5.2, 5.2], "RPBE": [-0.23, 0.0, 5.3, 5.2, 5.2]}, {"step": "CHC* → C2* + H*", "times": "3", "values": "as above"}, {"step": "C2* → 2 C*", "times": "4", "rev-vdW-DF2": [-0.57, 1.45, -1.9, 0.8, 2.6], "r²SCAN+rVV10": [-0.72, 1.53, -2.7, 0.1, 2.0], "optB88-vdW": [-0.42, 1.48, -2.2, 0.5, 2.3], "RPBE": [-0.5, 1.4, -1.4, 1.2, 2.9], "bonds_at_the_saddle": "C–C 1.93 Å", "log10_prefactor": 13.5}, {"step": "2 H* → H2*, with no saddle by assumption", "times": "65/2", "values": "as above"}, {"step": "H2* → H2(g)", "times": "65/2", "values": "as above"}, {"step": "CO2* → CO2(g)", "times": "15", "rev-vdW-DF2": [0.69, 0.69, 9.2, 10.5, 11.4], "r²SCAN+rVV10": [1.05, 1.05, 5.5, 7.4, 8.7], "optB88-vdW": [0.61, 0.61, 10.0, 11.2, 11.9], "RPBE": [-0.37, 0.0, 13.0, 13.1, 13.1], "log10_prefactor": 16.6}, {"step": "H2O* + O* → 2 OH*", "times": "30", "rev-vdW-DF2": [-0.6, 0.07, 11.5, 11.4, 11.3], "r²SCAN+rVV10": [-0.72, 0.03, 11.9, 11.8, 11.6], "optB88-vdW": [-0.62, 0.06, 11.6, 11.5, 11.4], "RPBE": [-0.54, 0.27, 9.4, 9.7, 9.9], "bonds_at_the_saddle": "O–H 1.30 Å, H–O 1.16 Å", "log10_prefactor": 12.0}, {"step": "OH* → H* + O*", "times": "60", "rev-vdW-DF2": [0.11, 0.94, 4.9, 6.4, 7.4], "r²SCAN+rVV10": [0.13, 0.99, 4.3, 5.8, 6.9], "optB88-vdW": [0.13, 1.01, 4.1, 5.7, 6.8], "RPBE": [0.14, 1.09, 3.3, 5.0, 6.2], "bonds_at_the_saddle": "O–H 1.46 Å", "log10_prefactor": 14.6}, {"step": "C* + O* → CO*", "times": "15", "rev-vdW-DF2": [-0.45, 1.25, -0.7, 1.6, 3.3], "r²SCAN+rVV10": [-0.34, 1.33, -1.5, 1.0, 2.7], "optB88-vdW": [-0.59, 1.19, 0.0, 2.2, 3.7], "RPBE": [-0.75, 1.32, -1.4, 1.0, 2.8], "bonds_at_the_saddle": "C–O 2.04 Å", "log10_prefactor": 12.7}, {"step": "CO* + O* → CO2*", "times": "15", "rev-vdW-DF2": [0.62, 1.23, -1.0, 1.3, 2.9], "r²SCAN+rVV10": [0.47, 1.14, -0.1, 2.0, 3.5], "optB88-vdW": [0.7, 1.29, -1.7, 0.7, 2.4], "RPBE": [1.05, 1.63, -5.2, -2.2, -0.1], "bonds_at_the_saddle": "C–O 1.89 Å", "log10_prefactor": 12.1}]}]}, "competing_reactions": {"fastest_steps_of_each_reactant_and_ligand": {"Rh(EtCp)(cod)*": [{"step": "Rh(EtCp)(cod)* → Rh(cyclo[CH2CH2CHCHCH2CHCHCH])(EtCp)* + H*", "values": "as above"}, {"step": "Rh(EtCp)(cod)* → Rh(cyclo[CCH2CH2CHCHCH2CH2CH])(EtCp)* + H*", "rev-vdW-DF2": [-1.4, 0.47, 8.9, 9.6, 10.1], "r²SCAN+rVV10": [-1.54, 0.46, 9.1, 9.8, 10.3], "optB88-vdW": [-1.29, 0.55, 8.1, 8.9, 9.5], "RPBE": [-1.49, 0.61, 7.5, 8.4, 9.1], "bonds_at_the_saddle": "C–H 1.57 Å", "log10_prefactor": 13.8}, {"step": "Rh(EtCp)(cod)* → Rh(cod)* + (EtCp)*", "rev-vdW-DF2": [-1.69, 0.45, 8.8, 9.6, 10.1], "r²SCAN+rVV10": [-1.73, 0.51, 8.2, 9.1, 9.7], "optB88-vdW": [-1.74, 0.47, 8.6, 9.4, 10.0], "RPBE": [-2.4, 0.39, 9.4, 10.1, 10.6], "bonds_at_the_saddle": "Rh–C 2.27 Å", "log10_prefactor": 13.5}, {"step": "Rh(EtCp)(cod)* → Rh(EtCp)(cod)(g)", "rev-vdW-DF2": [3.24, 3.24, -16.5, -10.3, -6.0], "r²SCAN+rVV10": [3.89, 3.89, -23.3, -16.0, -10.8], "optB88-vdW": [3.16, 3.16, -15.6, -9.6, -5.4], "RPBE": [-0.31, 0.0, 13.0, 13.1, 13.1], "log10_prefactor": 18.2}], "H2O*": [{"step": "H2O* + O* → 2 OH*", "values": "as above"}, {"step": "H2O* → H2O(g)", "rev-vdW-DF2": [0.65, 0.65, 8.3, 9.4, 10.0], "r²SCAN+rVV10": [0.8, 0.8, 6.8, 8.1, 8.9], "optB88-vdW": [0.65, 0.65, 8.3, 9.3, 10.0], "RPBE": [0.23, 0.23, 12.8, 13.0, 13.1], "log10_prefactor": 15.1}, {"step": "H2O* → OH* + H*", "rev-vdW-DF2": [-0.49, 0.64, 7.2, 8.0, 8.6], "r²SCAN+rVV10": [-0.58, 0.65, 7.1, 8.0, 8.6], "optB88-vdW": [-0.49, 0.69, 6.6, 7.6, 8.2], "RPBE": [-0.4, 0.86, 4.8, 6.1, 6.9], "bonds_at_the_saddle": "O–H 1.38 Å", "log10_prefactor": 13.7}], "(EtCp)*": [{"step": "(EtCp)* → cyclo[C(CHCH3)CHCHCHCH]* + H*", "rev-vdW-DF2": [-0.36, 0.36, 10.0, 10.5, 10.8], "r²SCAN+rVV10": [-0.47, 0.31, 10.5, 10.9, 11.2], "optB88-vdW": [-0.31, 0.44, 9.1, 9.8, 10.2], "RPBE": [-0.02, 0.5, 8.5, 9.3, 9.8], "bonds_at_the_saddle": "C–H 1.42 Å", "log10_prefactor": 13.6}], "cod*": [{"step": "cod* → cyclo[CH2CH2CHCHCH2CHCHCH]* + H*", "rev-vdW-DF2": [-0.4, 0.34, 10.2, 10.6, 10.9], "r²SCAN+rVV10": [-0.5, 0.29, 10.7, 11.0, 11.2], "optB88-vdW": [-0.35, 0.43, 9.2, 9.8, 10.2], "RPBE": [-0.14, 0.59, 7.5, 8.4, 9.0], "bonds_at_the_saddle": "C–H 1.37 Å", "log10_prefactor": 13.6}, {"step": "cod* → cyclo[CCH2CH2CHCHCH2CH2CH]* + H*", "rev-vdW-DF2": [-0.22, 0.4, 9.7, 10.2, 10.6], "r²SCAN+rVV10": [-0.31, 0.39, 9.8, 10.3, 10.6], "optB88-vdW": [-0.05, 0.56, 8.0, 8.8, 9.4], "RPBE": [0.02, 0.67, 6.9, 7.8, 8.5], "bonds_at_the_saddle": "C–H 1.57 Å", "log10_prefactor": 13.8}, {"step": "cod* → cod(g)", "rev-vdW-DF2": [2.73, 2.73, -10.5, -5.5, -2.0], "r²SCAN+rVV10": [3.17, 3.17, -15.2, -9.4, -5.3], "optB88-vdW": [2.69, 2.69, -10.1, -5.2, -1.7], "RPBE": [0.95, 0.95, 8.3, 10.1, 11.2], "log10_prefactor": 18.5}]}, "the_precursor_alone": {"about": "One dose and purge of the precursor on the clean face at 400 °C, in rev-vdW-DF2's simulation.", "gases_given_off_less_taken_up_per_nm2": {"H2(g)": 9.7, "Rh(EtCp)(cod)(g)": -1.2, "cod(g)": 0.0068}, "left_on_each_nm2": {"CCHCHCC*": 2.5, "CCHCC*": 0.9, "C*": 0.82, "C2*": 0.48, "CCHC*": 0.14}, "one_of_its_routes": "Rh(EtCp)(cod)(g) → Rh(s) + 3 CCHCHCC* + 15/2 H2(g)", "steps": [{"step": "Rh(EtCp)(cod)(g) → Rh(EtCp)(cod)*", "values": "as above"}, {"step": "Rh(EtCp)(cod)* → Rh(cyclo[CH2CH2CHCHCH2CHCHCH])(EtCp)* + H*", "values": "as above"}, {"step": "Rh(cyclo[CH2CH2CHCHCH2CHCHCH])(EtCp)* → Rh(EtCp)* + cyclo[CH2CH2CHCHCH2CHCHCH]*", "values": "as above"}, {"step": "cyclo[CH2CH2CHCHCH2CHCHCH]* → cyclo[CCH2CH2CHCHCH2CHCH]* + H*", "values": "as above"}, {"step": "cyclo[CCH2CH2CHCHCH2CHCH]* → cyclo[CCCH2CH2CHCHCH2CH]* + H*", "values": "as above"}, {"step": "cyclo[CCCH2CH2CHCHCH2CH]* → cyclo[CCCH2CH2CCHCH2CH]* + H*", "values": "as above"}, {"step": "Rh(EtCp)* → Rh(cyclo[C(CHCH3)CHCHCHCH])* + H*", "values": "as above"}, {"step": "cyclo[CCCH2CH2CCHCH2CH]* → cyclo[CCCH2CH2CCCH2CH]* + H*", "values": "as above"}, {"step": "Rh(cyclo[C(CHCH3)CHCHCHCH])* → Rh* + cyclo[C(CHCH3)CHCHCHCH]*", "values": "as above"}, {"step": "cyclo[CCCH2CH2CCCH2CH]* → cyclo[CCCH2CHCCCHCH2]* + H*", "values": "as above"}, {"step": "cyclo[CCCH2CHCCCHCH2]* → CCHCH2CCCH2CHC*", "values": "as above"}, {"step": "cyclo[C(CHCH3)CHCHCHCH]* → cyclo[C(CHCH2)CHCHCHCH]* + H*", "values": "as above"}, {"step": "cyclo[C(CHCH2)CHCHCHCH]* → cyclo[C(CHCH)CHCHCHCH]* + H*", "values": "as above"}, {"step": "CCHCH2CCCH2CHC* → CCHCH2CCCHCHC* + H*", "values": "as above"}, {"step": "cyclo[C(CHCH)CHCHCHCH]* → cyclo[C(CHCH)CCHCHCH]* + H*", "values": "as above"}, {"step": "CCHCH2CCCHCHC* → CCH2CHC* + CCHCHC*", "values": "as above"}, {"step": "cyclo[C(CHCH)CCHCHCH]* → cyclo[C(CHC)CCHCHCH]* + H*", "values": "as above"}, {"step": "cyclo[C(CHC)CCHCHCH]* → cyclo[C(CHC)CCCHCH]* + H*", "values": "as above"}, {"step": "cyclo[C(CHC)CCCHCH]* → CCHCHC(C)CHC*", "values": "as above"}, {"step": "CCHCHC(C)CHC* → CCHCHCC* + CHC*", "values": "as above"}, {"step": "CCH2CHC* → CCHCHC* + H*", "values": "as above"}, {"step": "CHC* → C2* + H*", "values": "as above"}, {"step": "C2* → 2 C*", "values": "as above"}, {"step": "CCHCHC* + C* → CCHCHCC*", "times": "2", "values": "as above"}, {"step": "2 H* → H2*, with no saddle by assumption", "times": "15/2", "values": "as above"}, {"step": "H2* → H2(g)", "times": "15/2", "values": "as above"}, {"step": "Rh* → Rh(s)", "values": "as above"}]}, "by_thermodynamics": {"about": "Each reactant's most favourable overall reaction by itself or with the film, whatever its rate, among the calculated solids and this network's gases, by rev-vdW-DF2's free energy at 300 °C.", "Rh(EtCp)(cod)": {"reaction": "Rh(EtCp)(cod)(g) → Rh(s) + 39/4 C(s) + 21/4 CH4(g)", "electronic energy, and free energy at 200, 300 and 400 °C with each gas at 1 bar, in eV": {"rev-vdW-DF2": [-5.4, -8.44, -9.0, -9.54], "r²SCAN+rVV10": [-5.55, -8.59, -9.15, -9.69], "optB88-vdW": [-5.59, -8.63, -9.19, -9.73], "RPBE": [-4.87, -7.9, -8.46, -9.0]}, "agreement": "The functionals agree on the sign at 300 °C, where they differ by up to 0.73 eV, or 8% of its mean size."}, "H2O": "none"}, "decomposition_in_the_gas": {"method": "Single points in Gaussian bases in our DFT code, on PBE0-D3(BJ) structures, for the single steps that a search with the learned potential OrbMol-v2 found likeliest. Saddles have transition-state theory's rates, and bonds that break without one a ceiling, from rejoining at every collision. The rates are for 10 Pa of the vapour in 100 Pa of N2, and are forward ones alone, so less is lost where the products rejoin. Surfaces, chains and routes of several steps aren't counted, and can be far faster. Against 5 measured rates of silanes' and aluminium alkyls' eliminations at high pressure, the rates were off by a mean factor of 18.1 in ωB97M-V, 19.8 in PBE0-D3(BJ) and 86.0 in r²SCAN-D4. As free-energy barriers, in ωB97M-V, 8 differences between them of over 0.2 eV (0.68 on average) were 29% off, and 100% had the right sign. So ωB97M-V missed our pass mark (tenfold, with differences under 50% off and 85% right in sign). No transition metal's rate was checked, nor the slowing at low pressure. These rates aren't in the simulation.", "Rh(EtCp)(cod)": {"fastest_at_400_°C": "Rh(EtCp)(cod) → Rh(EtCp) + cod", "doubts": ["A cyclic diene can pass its hydrogens to the metal and on to another ligand, or lose them as H2, in several steps, which the total lacks.", "Some of these results are doubtful; see the notes after them."], "log10 of a ceiling on the calculated channels' forward rate per second at 200, 300 and 400 °C": {"ωB97M-V": [-15.5, -9.0, -4.5], "PBE0-D3(BJ)": [-16.2, -10.0, -5.5], "r²SCAN-D4": [-12.9, -7.2, -3.3], "ωB97M(2)": [-18.1, -11.7, -7.0]}, "notes_on_the_results": {"doubts": ["The fastest channel, Rh(EtCp)(cod) → Rh(EtCp) + cod, needs a change of spin, so its real rate may be lower by many powers of ten.", "ωB97M-V's energy of Rh(EtCp)(cod) → Rh(EtCp) + cod is 54 kJ/mol below CCSD(T)'s 402 (both electronic), so the main value is unsure."]}}, "H2O": {"fastest_at_400_°C": "H2O → OH + H", "log10 of a ceiling on the calculated channels' forward rate per second at 200, 300 and 400 °C": {"ωB97M-V": [-45.4, -36.0, -29.4], "PBE0-D3(BJ)": [-44.1, -35.0, -28.5], "r²SCAN-D4": [-44.1, -34.9, -28.5], "ωB97M(2)": [-45.7, -36.3, -29.6], "CCSD(T)": [-45.7, -36.3, -29.6]}}}}, "simulated_growth": {"about": "Simulated every 25 °C. Growth is the metal's atoms a nm² in the last cycle, and counts from 0.15. It's unlimited, as in chemical vapour deposition, if it's over 30 or if a dose of the precursor by itself still deposits over a quarter as much after 200 to 1,900 s of it, on the shared steps, which lack any traps or routes that this cycle's add. That deposit may then still be changing, by tenfold or more. What one reactant deposits otherwise is named at about that share, and etching is a net loss of the metal. Such rates assume an endless supply of gas. Self-limited growth needn't be saturated, since the cycle may clear the residues that stop a reactant by itself. A window is where growth is self-limited, the metal's share of the deposit is within 9 at.% of the film's, the precursor doesn't go on depositing with its residues, and no foreign solid is named. One is named only if it's favoured at the end of every dose (in unlimited growth, of the precursor's), among the elements and the incomplete set of compounds, nearly all binary, that were calculated. The face also has to hold over one atom a nm² of each of its foreign elements, even if only in whole ligands, so a solid may be favoured within a window too. Of several, the one that gains most for each of its atoms is named, though another may be more stable. Where the cycles swing, and no solid passes that test in all of them, one that passes it in over half of them is named. Wherever growth passed those tests as self-limited, up to five cycles were also run with the precursor's dose 100 times as long, and likewise with that of any co-reactant with Al or Zn. The precursor's part of a deposit is its metal, and that co-reactant's is all the rest. Unless that part was then under 4.5 atoms a nm², or under 7.5 times the usual growth, whole runs followed with the dose 10 and 100 times as long, and one that swings gives its mean. A rise from one length to the next is steep if each usual dose's length adds over 0.15 atoms a nm², and over a quarter of the usual growth. Growth doesn't count as self-limited where that part passes 45 atoms a nm² (80 for the precursor on a metal, with a co-reactant of Si or B, or with one of Al or Zn where the precursor alone deposits under 0.15) with or after a steep rise, even if it then levels off. Where the hundredfold dose gave under 45, but over 13.5 and over 22.5 times the usual growth, a dose 1,000 times as long was run too, which counts only if its own rise is steep. All those runs start from the clean face, which a longer dose can poison sooner, so a rise can be missed. The amounts are given up to 400 °C, and not for the further runs. All four functionals put every checked deposition from a halide, a carbonyl or RuO4 too far uphill, by about half of its enthalpy's mean size, so a lack of growth, or etching, may be false even where they agree.", "doubt": "In the model all sites are alike, and each fragment and top has the best place that was found, so on this face every site can act as the step's edge, and the terraces have no paths of their own. As the precursor lands, a ligand already lets go of much of its hold on the metal, so its binding includes that, and its first barriers aren't those of the whole molecule. Whether a search finds such a form is partly chance, and can make similar precursors' binding differ by over 2 eV. The precursor's carbon has no sink in the model's main runs, so any that stays shuts the face, and limits the growth by assumption. A lack of deposition by the precursor alone, or a window's upper end, is therefore no sign that it's stable. In the other limit, if its carbon can also become graphite with no barrier, which may be too easy, the precursor alone first goes on depositing at 275 °C in rev-vdW-DF2. Only bare C atoms and chains become graphite, so any other fragments can jam the face, and delay that by over 100 K. Whether rev-vdW-DF2 has a window rests on which adsorbates are assumed to crowd each other.", "rev-vdW-DF2": {"outcomes": {"50 to 175 °C": "no growth of Rh, with solid C favoured", "200 °C": "no growth of Rh", "225 to 650 °C": "self-limited growth"}, "°C": [100, 150, 200, 250, 300, 350, 400], "Rh in a cycle": [0, 0, 0, 1.1, 1.4, 1.3, 1.4], "Rh from the precursor alone, with no sink for its carbon": [0, 0, 0, 0, 0, 0, 0], "Rh from the precursor alone, if its residues can form solids, and its carbon graphite, with no barrier": [0, 0, 0, 0, 1.8, 2.1, 7.0], "C left in broken ligands by its first dose": [20, 21, 21, 21, 20, 19, 18], "at_200_°C_where_the_cycles_give_no_growth": {"left_on_each_nm2": {"O*": 6.0, "CCHC*": 3.0, "CCHCHCC*": 1.8}, "most_limiting_step": "CCHCHCC* → CCHCHC* + C*, in the dose and purge of H2O. Its barrier on the bare face is 1.31 eV. Made ten times faster both ways, it raises the growth a few cycles later from 0.00028 to 0.001, the most of 34 tried that pile up no residue. Over the last 20 of 200 more cycles the mean growth is 0.0006 with that haste, and 6.3e-05 without."}}, "r²SCAN+rVV10": {"outcomes": {"50 °C": "no growth of Rh", "75 to 175 °C": "no growth of Rh, with solid C favoured", "200 to 225 °C": "no growth of Rh", "250 to 650 °C": "self-limited growth"}, "°C": [100, 150, 200, 250, 300, 350, 400], "Rh in a cycle": [0, 0, 0, 0.33, 1.4, 1.4, 1.4], "Rh from the precursor alone, with no sink for its carbon": [0, 0, 0, 0, 0, 0, 0], "Rh from the precursor alone, if its residues can form solids, and its carbon graphite, with no barrier": [0, 0, 0, 0, 1.5, 1.7, 2.8], "C left in broken ligands by its first dose": [20, 21, 21, 21, 21, 20, 20], "at_225_°C_where_the_cycles_give_no_growth": {"left_on_each_nm2": {"O*": 5.1, "CCHCHCC*": 2.6, "CCHC*": 1.8}, "most_limiting_step": "H2* → H2(g), in the dose and purge of H2O. Its barrier on the bare face is 0.75 eV. Made ten times faster both ways, it raises the growth a few cycles later from 0.017 to 0.11, the most of 40 tried that pile up no residue. Over the last 20 of 200 more cycles the mean growth is 0.099 with that haste, and 0.014 without."}}, "optB88-vdW": {"outcomes": {"50 to 200 °C": "no growth of Rh, with solid C favoured", "225 to 650 °C": "self-limited growth"}, "°C": [100, 150, 200, 250, 300, 350, 400], "Rh in a cycle": [0, 0, 0, 1.1, 1.4, 1.4, 1.4], "Rh from the precursor alone, with no sink for its carbon": [0, 0, 0, 0, 0, 0, 0], "Rh from the precursor alone, if its residues can form solids, and its carbon graphite, with no barrier": [0, 0, 0, 0, 1.7, 2.2, 3.2], "C left in broken ligands by its first dose": [21, 21, 21, 21, 21, 21, 20], "at_200_°C_where_the_cycles_give_no_growth": {"left_on_each_nm2": {"O*": 8.5, "CCHCHCC*": 1.7, "CCHCH2CCCHCHC*": 1.1, "CHCCCHCHC*": 0.39}, "most_limiting_step": "CHCCCHCHC* → CCHCHC* + CHC*, in the dose and purge of H2O. Its barrier on the bare face is 1.18 eV. Made ten times faster both ways, it raises the growth a few cycles later from 0.00022 to 0.0014, the most of 35 tried that pile up no residue. Over the last 20 of 200 more cycles the mean growth is 0.013 with that haste, and 0.00026 without."}}, "RPBE": {"outcomes": {"50 to 650 °C": "no growth of Rh"}, "°C": [100, 150, 200, 250, 300, 350, 400], "Rh in a cycle": [0, 0, 0, 0, 0, 0, 0], "Rh from the precursor alone, with no sink for its carbon": [0, 0, 0, 0, 0, 0, 0], "Rh from the precursor alone, if its residues can form solids, and its carbon graphite, with no barrier": [0, 0, 0, 0, 0, 0, 0], "C left in broken ligands by its first dose": [0, 0, 0, 0, 0, 0, 0], "at_400_°C_where_the_cycles_give_no_growth": {"left_on_each_nm2": {"O*": 5.0, "Rh*": 0.079}, "most_limiting_step": "Rh(EtCp)(cod)* → Rh(cod)* + (EtCp)*, in the dose and purge of Rh(EtCp)(cod). Its barrier on the bare face is 0.39 eV. Made ten times faster both ways, it raises the growth a few cycles later from 1.7e-05 to 0.00011, the most of 48 tried that pile up no residue. Over the last 20 of 200 more cycles the mean growth is 0.00011 with that haste, and 1.7e-05 without."}}, "rev-vdW-DF2, if every adsorbate crowds every other": {"50 to 500 °C": "no growth of Rh, with solid C favoured", "525 °C": "self-limited growth, with solid C favoured", "550 to 650 °C": "self-limited growth"}}, "one_simulated_cycle": {"about": "Cycle 3 of rev-vdW-DF2's simulation at 325 °C, on each nm². Only the largest amounts are given.", "doses": [{"dose": "Rh(EtCp)(cod)", "gases_given_off_less_taken_up": {"H2O(g)": 6.1, "H2(g)": 4.2, "Rh(EtCp)(cod)(g)": -1.3, "CO(g)": 0.72, "cod(g)": 0.018}, "left_after_its_purge": {"CCHCHCC*": 2.0, "CCHC*": 1.3, "C2*": 0.78, "CCHCHC(C)CHC*": 0.25, "CHCCCHCHC*": 0.19, "CCHCHC*": 0.086}}, {"dose": "H2O", "gases_given_off_less_taken_up": {"H2(g)": 48, "H2O(g)": -44, "CO2(g)": 18, "CO(g)": 0.64}, "left_after_its_purge": {"O*": 6.8}}]}, "simulated_window_up_to_400_°C": {"rev-vdW-DF2": "225 to 400 °C", "r²SCAN+rVV10": "250 to 400 °C", "optB88-vdW": "225 to 400 °C", "RPBE": "none", "agreement": "The functionals disagree on whether there is one.", "rev-vdW-DF2, if every adsorbate crowds every other": "none", "what the precursor's own deposition leaves of each window if its carbon can also become graphite with no barrier": {"rev-vdW-DF2": "225 to 250 °C", "r²SCAN+rVV10": "250 to 275 °C", "optB88-vdW": "225 to 250 °C"}, "caveat": "Within rev-vdW-DF2's window, a long dose of the precursor by itself favours solid C. It might go on decomposing on that solid, which the model can't show, so a real window may end far lower.", "solids_within_a_cycle": "At 325 °C rev-vdW-DF2 favours solid C after Rh(EtCp)(cod), by 0.68 eV an atom. The model keeps such atoms on top, for another dose to remove, so a real film may be less pure, or that solid."}}